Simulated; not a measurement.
{"formula": "Na4PbS4", "space_group": "P-42_1c", "property": "relaxed structure and formation energy", "method": {"name": "r²SCAN", "program": "our DFT code", "known_error": "On compounds other than oxides and halides in our tests, it missed measured formation enthalpies by 0.06 eV per atom and volumes by 1.6% on average. Its competing phases and elements may have used any of our builds. Put on one zero, their energies agreed within 0.13 meV per atom in nine of ten, but about one magnetic run in fifty ended in another state."}, "notes": ["A learned potential took the relaxation's first steps, and DFT finished it. No distortion of lower symmetry was looked for, except any that an order of spins or orbitals brings, so the crystal may be unstable against one.", "The values with spin–orbit coupling rest on a further run, with no atom moved. All the others leave it out. In our tests on six compounds, our DFT code and VASP differed by 0.01 eV per atom on average in the coupling's effect on the formation energy.", "The hull is built from a list of measured and predicted phases of these elements, in the same method. Most of those were relaxed by a learned potential and then loosely by DFT, which in a few left the potential's cell as it was.", "Without spin–orbit coupling, which lowers free atoms of Tl, Pb, Bi and Po, the cohesive energy is too high.", "The formation energy is relative to bcc Na, fcc Pb and orthorhombic S₈.", "Our list of phases has no other structure of this formula, so none was compared."], "caution": "Some of these results are doubtful; see the notes after them.", "structure": {"cell": {"a": 7.882, "c": 7.016}, "sites": [["Na", "8e", 0.0927, 0.3045, 0.4703], ["Pb", "2a", 0, 0, 0], ["S", "8e", 0.0992, 0.7523, 0.8059]], "relaxed_in": "r²SCAN", "before_relaxation": {"source": "a calculated one from the Open Quantum Materials Database", "space_group": "P-42_1c", "cell": {"a": 7.919, "c": 7.019}, "sites": [["Na", "8e", 0.0929, 0.3032, 0.4686], ["Pb", "2a", 0, 0, 0], ["S", "8e", 0.0973, 0.7509, 0.8045]]}}, "values": {"formation_energy_eV_per_atom": -1.011, "energy_above_hull_meV_per_atom": 9, "cohesive_energy_eV_per_atom": 3.12, "band_gap_eV": 1.77, "gap_is_direct": true, "least_direct_gap_eV": 1.77, "density_g_per_cm3": 3.26, "volume_Å3_per_atom": 24.21, "magnetic_order": "none", "formation_energy_with_spin_orbit_eV_per_atom": -0.997, "band_gap_with_spin_orbit_eV": 1.79, "least_direct_gap_with_spin_orbit_eV": 1.79, "dimensions_of_bonding": 3, "is_polar": false, "nearest_neighbours_Å": {"Pb–S": 2.51, "Na–S": 2.8}, "neighbours": {"Na": "5 S at 2.80 to 3.05 Å", "Pb": "4 S at 2.51 Å [PbS₄ tetrahedron, angles 107 to 114°]", "S": "1 Pb at 2.51 Å and 5 Na at 2.80 to 3.05 Å"}, "shortest_distances_of_other_pairs_Å": {"Na–Na": 3.41, "Na–Pb": 3.57}, "lowest_mixture_of_other_formulas": [{"formula": "Na2S2", "space_group": "P6_3/mmc", "share_of_atoms": 0.444, "formation_energy_eV_per_atom": -1.007, "structure_is_from": "the Materials Project"}, {"formula": "Na2S", "space_group": "Fm-3m", "share_of_atoms": 0.333, "formation_energy_eV_per_atom": -1.274, "structure_is_from": "the Materials Project"}, {"formula": "PbS", "space_group": "Fm-3m", "share_of_atoms": 0.222, "formation_energy_eV_per_atom": -0.666, "structure_is_from": "the Materials Project"}], "energy_above_that_mixture_meV_per_atom": 9}, "notes_on_the_results": {"notes": ["Through its 5 S, Na shares edges with 5 Na and 1 Pb, and corners with 10 Na (Na–S–Na 108 to 159°) and 3 Pb. Through its 4 S, Pb shares edges with 4 Na, and corners with 12 Na.", "The relaxed crystal is itself among the listed phases, one built by analogy with a form of Na₄SnS₄.", "No moments survive from a start with parallel spins.", "The band gap is direct, at Γ.", "Spin–orbit coupling narrows the gap in r²SCAN little, if at all. In our tests on such compounds of Pb, Bi or Po, that gap was typically 20 to 30% narrower than HSE06's, which may itself be too wide."]}, "run_times": {"relaxation_and_ground_state": ["The learned potential PET-MAD, first guess at the structure, which DFT may not use (18 atoms): 10 s on 4 vCPUs (AMD EPYC).", "Our DFT code, r²SCAN single point, 3 runs (18 atoms): from 14 s (3×3×3 k-mesh) to 65 s (96 k-points) on 4 vCPUs (Intel Xeon), summing to 2.0 min.", "Our DFT code, r²SCAN relaxation (18 atoms, 24 k-points, 4 steps): 52 s on 4 vCPUs (Intel Xeon).", "Our DFT code, r²SCAN single point with band energies, 2 runs (18 atoms, 24 k-points): 10 s (bands at 3 k-points) and 26 s (bands at 24 k-points) on 4 vCPUs (Intel Xeon).", "Our DFT code, r²SCAN+SOC single point with band energies (18 atoms, 3×3×3 k-mesh, bands at 8 k-points): 25 s on 16 vCPUs (Intel Xeon).", "Together these used 21 vCPU-minutes."]}}